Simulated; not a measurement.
{"formula": "BaCa4Zn5", "space_group": "P4/mmm", "property": "orbital make-up of the electronic states", "method": {"name": "r²SCAN, with Löwdin's projections of the states", "program": "our DFT code", "known_error": "In our tests on 61 crystals, our DFT code and VASP agreed within 0.05 eV on a centre and 1 point on a share nine times in ten, but another choice of orbitals often changes a share by 10 to 60% of itself, and typically moves a centre by 0.1 eV, or by 0.3 for an early metal's d and 0.7 for a metal's p."}, "notes": ["Our DFT code projects the states on free atoms' orbitals, made orthogonal by Löwdin's method, and our own script averages over energy, so counts and shares are approximate.", "A shell's centre is the mean energy of the middle 80% of its filled states, over all its element's atoms, and its marks are the means around their 10% and 90% points. Its count includes its share of the bonds, so a formally empty shell has one too.", "In our tests against measurement (in arXiv:1505.05245 and arXiv:2007.11150), r²SCAN put the d states of Zn and Cd 1.6 to 3.2 eV too high.", "Energies are from the Fermi level, and states are counted down to −17 eV. A shell may have gaps between its marks, so its centre is a mean and needn't be a level. Weight in a distant band can pull a mark far out, and the centre too.", "Densities of states are of both spins, and are converged to about 5%, except beside narrow peaks and in dips. Those at the Fermi level are averaged over about 0.1 eV, so beside a steep edge they take in its tail.", "The empty d shells of Ba and Ca are projected on for the shares, and not for the counts.", "The d shells of Ba and Ca are wide enough to take in part of the neighbours' states, so their weight at the Fermi level can be too high.", "These states are calculated without spin–orbit coupling, which would split Ba 5p."], "caution": "Some of these results are doubtful; see the notes after them.", "structure": {"cell": {"a": 3.729, "c": 18.72}, "sites": [["Ba", "1a", 0, 0, 0], ["Ca", "2g", 0, 0, 0.2116], ["Ca", "2g", 0, 0, 0.4038], ["Zn", "1d", 0.5, 0.5, 0.5], ["Zn", "2h", 0.5, 0.5, 0.1225], ["Zn", "2h", 0.5, 0.5, 0.3063]], "relaxed_in": "r²SCAN", "starting_structure": "a calculated one from the Alexandria database"}, "values": {"filled_shells": {"Ba 5p": {"electrons_per_atom": 6.0, "centre_eV": -14.02, "lower_mark_eV": -14.6, "upper_mark_eV": -13.6}, "Zn 3d": {"electrons_per_atom": 10.0, "centre_eV": -7.17, "lower_mark_eV": -7.3, "upper_mark_eV": -7.1}}, "states_at_the_fermi_level_per_eV_per_atom": 0.62, "mean_states_per_eV_per_atom_in_ranges_from_the_fermi_level": {"−1.5 to 0 eV": 0.59, "−0.3 to 0 eV": 0.71, "0 to 0.3 eV": 0.63, "0 to 1.5 eV": 0.56}, "shares_at_the_fermi_level_percent": {"Ca 3d": 39, "Ba 5d": 14, "the rest": 46}, "states_at_the_fermi_level_per_eV_per_atom_of_its_element": {"Ba 5d": 0.86, "Ca 3d": 0.6, "Zn 3d": 0.005}}, "ground_state": {"method": "r²SCAN", "program": "our DFT code", "energy_above_hull_meV_per_atom": 43, "magnetic_order": "none"}, "notes_on_the_results": {"notes": ["Within 1.5 eV of the Fermi level the density of states, per eV and atom and averaged over about 0.1 eV, is highest (0.85) at −0.35 eV. Within 1.5 eV of the Fermi level it is lowest (0.23) at the lower end of that range.", "The rest of the states lies in shells that aren't named, such as most elements' outer s, or in no orbital, as between the atoms. At the Fermi level it is so large that the named shells are a poor description. Most metals' empty p shells aren't projected on, so their neighbours' counts and shares take in part of that weight."]}, "run_times": {"this_property": ["Our DFT code, r²SCAN single point with density of states, 2 runs (10 atoms, 300 k-points, 1,296-point k-mesh for the density of states): 21 to 26 s each on 16 vCPUs (AMD EPYC).", "Of these, the runs added for the analysis of the shells (methods run: r²SCAN) used 5.6 vCPU-minutes.", "Of these, the runs added for the analysis of the Fermi level (methods run: r²SCAN) used 6.9 vCPU-minutes.", "A calculation may also rest on runs that weren't added for it."]}}